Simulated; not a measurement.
{"material": "amorphous Nb₂Si₂O₉ on Ge", "family": "amorphous insulators on silicon, germanium and other cubic channels", "design": {"channel": "Ge", "host": "Nb", "guest": "Si", "share": 0.5, "nitrogen": 0}, "what": "one periodic stack of amorphous Nb₂Si₂O₉ and Ge(001), with two interfaces", "formula": "Nb20Ge88O106Si20", "method": "A stack is periodic, with two abrupt interfaces on Ge(001), and has no native oxide, interlayer, hydrogen or fixed charge. The insulator has just enough extra anions to take the electrons of the faces' cut bonds. The insulator was melted and quenched between the faces by the learned potential PET-MAD, with every mass set to 25 u, under restraints that keep the channel whole, its back bonds free of anions, the anions apart and the film unpolarised. Then r²SCAN relaxed it for up to about eight steps at one k-point, with the channel's inner planes held, and lined up the two sides by the potentials at their atoms. The insulator's edges are medians over 6 cells of the glass alone, which PET-MAD quenched and r²SCAN relaxed. They are from PBE0 with 1/ε∞ of exact exchange, in one snapshot of PET-MAD's zero-point and 300 K vibrations. The channel's edges are HSE06's at r²SCAN's lattice, with the valence edge raised as spin–orbit coupling raises r²SCAN's. The code is our DFT code, but for the channel's lattice and spin–orbit shift and the glass's ε∞, which are VASP's.", "check_against_measurements": {"summary": "This method failed its check, against internal photoemission from one group on 12 channels and photoemission from seven groups on silicon. Between channels, a change in the insulator's conduction edge over the channel's valence edge was 0.68 eV off (root mean square), where 0.5 was allowed and predicting no change gives 0.70. A change of insulator was 0.69 eV off for electrons, against 0.64, and 0.87 for holes, against 0.92. Without silica, both were about twice as far off as predicting no change. Against internal photoemission, the conduction edges of insulators other than silica lay 0.5 eV too low on silicon, on average, and 0.5 eV too high on germanium. Barriers for holes were 0.7 eV too high on average, and Al₂O₃'s and HfO₂'s on silicon 0.9 to 2.3 eV too high. Nine of the alloy channels weren't compared, SiGe among them. The channel's gap, which the barrier for electrons subtracts, is unchecked, as are the density, the permittivity and the bonds.", "properties": {}}, "caveats": ["The potential feels no long-range field, and it sets where the ions near the interface end up, and so the interface's dipole. Melting eight pairs again in r²SCAN moved their mean barriers by up to 0.7 eV, and the standard errors leave that out.", "A stack has a gap if r²SCAN gives it over 0.3 eV at its one k-point. The others are averaged in, and the mean is unsound if they are the majority.", "By our own rule, a cell is partly crystallised if its cations' strongest Bragg peak is over half a perfect crystal's. Glassy ones have 0.15 to 0.4 of it, and some lie between.", "The hybrid's gaps of these glasses can miss those of real films by about 2 eV either way. Silica's is 9.9 eV against a measured 8.9 (Afanas'ev and Stesmans, 2000)."], "this_stack": {"electron_barrier_ev": 1.04, "hole_barrier_ev": 5.04, "r2scan_gap_at_one_k_point_ev": 0.119}, "mean_of_all_stacks": {"electron_barrier_ev": 1.44, "hole_barrier_ev": 4.638, "percent_with_a_gap": 80.0}, "partly_crystallised": false, "strongest_bragg_peak_of_the_cations": 0.212, "mean_atom_of_the_channel_faces": {"bonds_to_insulator_anions": 2.125, "bonds_to_insulator_cations": 0.0, "bonds_along_the_face": 0.0, "share_with_under_four_bonds": 0.0}, "largest_force_left_ev_angstrom": 0.792, "quench_ps": 14.1, "structure_from_learned_potential": {"lattice_angstrom": [[11.361, 0.0, 0.0], [0.0, 11.361, 0.0], [0.0, 0.0, 33.222]], "sites_fractional": [["Ge", 0.0101, 0.0145, 0.4219], ["Ge", 0.2252, 0.2112, 0.4351], ["Ge", 0.0349, 0.5276, 0.431], ["Ge", 0.2441, 0.7374, 0.4293], ["Ge", 0.5294, 0.0034, 0.4301], ["Ge", 0.719, 0.2262, 0.4228], ["Ge", 0.5017, 0.5069, 0.4231], ["Ge", 0.8384, 0.791, 0.4427], ["Ge", 0.1335, 0.3707, 0.3908], ["Ge", 0.376, 0.1147, 0.3898], ["Ge", 0.13, 0.8735, 0.3851], ["Ge", 0.3842, 0.6419, 0.3831], ["Ge", 0.6181, 0.3732, 0.3809], ["Ge", 0.877, 0.1331, 0.3823], ["Ge", 0.652, 0.8646, 0.3891], ["Ge", 0.8829, 0.6352, 0.3886], ["Ge", 0.0051, 0.2602, 0.3432], ["Ge", 0.2533, 0.9994, 0.3433], ["Ge", 0.0024, 0.7519, 0.3422], ["Ge", 0.2547, 0.5013, 0.345], ["Ge", 0.4911, 0.244, 0.3424], ["Ge", 0.7505, 0.0013, 0.3424], ["Ge", 0.5121, 0.7631, 0.3424], ["Ge", 0.7535, 0.5045, 0.344], ["Ge", 0.125, 0.125, 0.2992], ["Ge", 0.375, 0.375, 0.2992], ["Ge", 0.125, 0.625, 0.2992], ["Ge", 0.375, 0.875, 0.2992], ["Ge", 0.625, 0.125, 0.2992], ["Ge", 0.875, 0.375, 0.2992], ["Ge", 0.625, 0.625, 0.2992], ["Ge", 0.875, 0.875, 0.2992], ["Ge", 0.0, 0.0, 0.2565], ["Ge", 0.25, 0.25, 0.2565], ["Ge", 0.0, 0.5, 0.2565], ["Ge", 0.25, 0.75, 0.2565], ["Ge", 0.5, 0.0, 0.2565], ["Ge", 0.75, 0.25, 0.2565], ["Ge", 0.5, 0.5, 0.2565], ["Ge", 0.75, 0.75, 0.2565], ["Ge", 0.125, 0.375, 0.2137], ["Ge", 0.375, 0.125, 0.2137], ["Ge", 0.125, 0.875, 0.2137], ["Ge", 0.375, 0.625, 0.2137], ["Ge", 0.625, 0.375, 0.2137], ["Ge", 0.875, 0.125, 0.2137], ["Ge", 0.625, 0.875, 0.2137], ["Ge", 0.875, 0.625, 0.2137], ["Ge", 0.0, 0.25, 0.171], ["Ge", 0.25, 0.0, 0.171], ["Ge", 0.0, 0.75, 0.171], ["Ge", 0.25, 0.5, 0.171], ["Ge", 0.5, 0.25, 0.171], ["Ge", 0.75, 0.0, 0.171], ["Ge", 0.5, 0.75, 0.171], ["Ge", 0.75, 0.5, 0.171], ["Ge", 0.125, 0.125, 0.1282], ["Ge", 0.375, 0.375, 0.1282], ["Ge", 0.125, 0.625, 0.1282], ["Ge", 0.375, 0.875, 0.1282], ["Ge", 0.625, 0.125, 0.1282], ["Ge", 0.875, 0.375, 0.1282], ["Ge", 0.625, 0.625, 0.1282], ["Ge", 0.875, 0.875, 0.1282], ["Ge", 0.0057, 0.0006, 0.0862], ["Ge", 0.2483, 0.2524, 0.0818], ["Ge", 0.0005, 0.5028, 0.0845], ["Ge", 0.2518, 0.7524, 0.085], ["Ge", 0.4954, 0.0029, 0.084], ["Ge", 0.7469, 0.2527, 0.0879], ["Ge", 0.4984, 0.5037, 0.0852], ["Ge", 0.7418, 0.7548, 0.0861], ["Ge", 0.1288, 0.3861, 0.0387], ["Ge", 0.372, 0.1257, 0.0367], ["Ge", 0.1341, 0.8839, 0.0427], ["Ge", 0.3821, 0.6365, 0.042], ["Ge", 0.6099, 0.3614, 0.0457], ["Ge", 0.8785, 0.129, 0.0489], ["Ge", 0.6137, 0.8703, 0.0419], ["Ge", 0.8616, 0.625, 0.0458], ["Ge", 0.9727, 0.2736, 0.0052], ["Ge", 0.2785, 0.9703, 0.9911], ["Ge", 0.9885, 0.7614, 0.0102], ["Ge", 0.2637, 0.5127, 0.9953], ["Ge", 0.5229, 0.2121, 0.9903], ["Ge", 0.7347, 0.0219, 0.0088], ["Ge", 0.4948, 0.7557, 0.9865], ["Ge", 0.7575, 0.4703, 0.0067], ["O", 0.5429, 0.5842, 0.6468], ["O", 0.2769, 0.5716, 0.7789], ["O", 0.4814, 0.3918, 0.6799], ["O", 0.5997, 0.5514, 0.7663], ["O", 0.9573, 0.3927, 0.656], ["Nb", 0.2884, 0.4989, 0.581], ["O", 0.8368, 0.7443, 0.7549], ["Si", 0.0945, 0.715, 0.6698], ["O", 0.6618, 0.3854, 0.8369], ["O", 0.7797, 0.5681, 0.5116], ["Si", 0.8465, 0.2327, 0.7523], ["O", 0.9361, 0.719, 0.4771], ["Si", 0.8606, 0.4963, 0.6528], ["O", 0.3164, 0.4615, 0.5242], ["O", 0.4891, 0.4928, 0.8918], ["O", 0.9789, 0.645, 0.547], ["O", 0.0592, 0.0082, 0.7595], ["Nb", 0.6257, 0.4169, 0.6016], ["O", 0.3952, 0.4331, 0.9816], ["O", 0.5616, 0.3079, 0.9484], ["O", 0.5029, 0.0852, 0.9532], ["O", 0.1453, 0.7734, 0.9177], ["O", 0.7649, 0.0095, 0.9562], ["O", 0.9056, 0.6203, 0.8397], ["Si", 0.865, 0.9236, 0.9373], ["Si", 0.233, 0.8769, 0.9028], ["Nb", 0.2444, 0.1517, 0.8888], ["Nb", 0.5401, 0.0814, 0.8998], ["Si", 0.23, 0.1511, 0.6798], ["Nb", 0.8129, 0.7483, 0.6964], ["O", 0.0533, 0.8274, 0.8113], ["O", 0.6436, 0.1911, 0.8791], ["O", 0.6463, 0.6066, 0.5806], ["O", 0.6208, 0.1246, 0.4454], ["O", 0.0843, 0.7093, 0.6213], ["O", 0.2654, 0.3333, 0.5912], ["O", 0.2872, 0.259, 0.4822], ["Si", 0.3705, 0.3738, 0.4906], ["Nb", 0.0541, 0.2768, 0.8251], ["O", 0.3333, 0.6658, 0.5776], ["O", 0.3161, 0.8665, 0.6226], ["O", 0.0729, 0.6577, 0.9832], ["O", 0.0118, 0.5912, 0.9099], ["O", 0.4394, 0.4413, 0.8059], ["O", 0.2009, 0.021, 0.6652], ["O", 0.4574, 0.6448, 0.9469], ["O", 0.6012, 0.9344, 0.8879], ["O", 0.0317, 0.1853, 0.9652], ["O", 0.3841, 0.9221, 0.6996], ["O", 0.1952, 0.8012, 0.6859], ["Nb", 0.1713, 0.489, 0.7367], ["Si", 0.0032, 0.3051, 0.6901], ["O", 0.0493, 0.6018, 0.7696], ["Nb", 0.4382, 0.6617, 0.8817], ["Si", 0.9211, 0.6038, 0.5048], ["Nb", 0.6661, 0.7147, 0.5228], ["O", 0.3728, 0.8509, 0.9803], ["O", 0.401, 0.0981, 0.8711], ["O", 0.9793, 0.4931, 0.4805], ["O", 0.3189, 0.5219, 0.641], ["Nb", 0.9569, 0.7043, 0.7938], ["O", 0.0439, 0.3892, 0.7268], ["Nb", 0.5202, 0.472, 0.9461], ["Si", 0.9453, 0.5242, 0.8744], ["O", 0.4708, 0.9528, 0.4767], ["Nb", 0.1463, 0.9744, 0.7999], ["O", 0.7565, 0.3411, 0.7618], ["O", 0.2993, 0.7955, 0.4747], ["O", 0.7626, 0.1155, 0.7575], ["O", 0.7515, 0.3152, 0.4679], ["O", 0.2638, 0.307, 0.8592], ["Si", 0.9751, 0.1527, 0.9221], ["Si", 0.0227, 0.6117, 0.5914], ["O", 0.2979, 0.1596, 0.7237], ["O", 0.5175, 0.7871, 0.6048], ["O", 0.9666, 0.7801, 0.6828], ["O", 0.1238, 0.5148, 0.5845], ["O", 0.1599, 0.3852, 0.7938], ["O", 0.9574, 0.0117, 0.9148], ["Si", 0.4052, 0.9081, 0.7476], ["O", 0.7989, 0.8326, 0.9066], ["Si", 0.4103, 0.8439, 0.5009], ["Nb", 0.6457, 0.0375, 0.7273], ["O", 0.6163, 0.8106, 0.9564], ["O", 0.1224, 0.5919, 0.6931], ["Si", 0.1161, 0.645, 0.9369], ["O", 0.1938, 0.964, 0.8662], ["Nb", 0.6651, 0.4154, 0.4991], ["O", 0.1122, 0.2271, 0.6751], ["O", 0.8984, 0.9355, 0.4488], ["O", 0.3698, 0.8783, 0.5466], ["Si", 0.6079, 0.6868, 0.6194], ["Si", 0.6561, 0.8165, 0.9098], ["Nb", 0.7725, 0.305, 0.8779], ["O", 0.2842, 0.5692, 0.8645], ["O", 0.5125, 0.3472, 0.5024], ["O", 0.154, 0.6203, 0.4456], ["O", 0.8715, 0.3803, 0.9853], ["O", 0.5604, 0.1431, 0.6963], ["O", 0.6012, 0.7088, 0.8847], ["O", 0.1103, 0.1094, 0.4497], ["O", 0.8507, 0.2219, 0.9197], ["O", 0.2899, 0.3885, 0.7216], ["Si", 0.3832, 0.7971, 0.5866], ["Si", 0.4301, 0.5264, 0.6699], ["O", 0.8415, 0.5825, 0.6922], ["O", 0.7056, 0.3819, 0.5541], ["O", 0.9271, 0.8531, 0.973], ["O", 0.2245, 0.5541, 0.9445], ["O", 0.4116, 0.5893, 0.713], ["O", 0.2797, 0.2139, 0.9339], ["Nb", 0.409, 0.2534, 0.6008], ["O", 0.5829, 0.2659, 0.6153], ["O", 0.7233, 0.8217, 0.553], ["O", 0.0657, 0.1957, 0.8863], ["O", 0.6686, 0.5264, 0.9656], ["O", 0.5036, 0.7375, 0.5102], ["O", 0.295, 0.9343, 0.7767], ["O", 0.6006, 0.5354, 0.465], ["O", 0.4642, 0.4282, 0.5854], ["O", 0.5135, 0.2789, 0.7592], ["O", 0.9674, 0.2378, 0.7785], ["O", 0.4536, 0.7774, 0.7559], ["Nb", 0.2891, 0.4455, 0.8294], ["O", 0.8267, 0.4599, 0.8911], ["O", 0.4558, 0.6721, 0.8254], ["O", 0.2394, 0.9844, 0.9372], ["O", 0.3803, 0.4343, 0.4462], ["O", 0.8912, 0.2288, 0.706], ["O", 0.7107, 0.7374, 0.6499], ["O", 0.3459, 0.2031, 0.6552], ["Nb", 0.4406, 0.6196, 0.7703], ["Nb", 0.6121, 0.397, 0.7857], ["O", 0.72, 0.9061, 0.7063], ["O", 0.355, 0.8059, 0.8917], ["O", 0.4101, 0.1451, 0.5657], ["O", 0.7353, 0.4381, 0.644], ["O", 0.1521, 0.1394, 0.8196], ["O", 0.6591, 0.1585, 0.0081], ["O", 0.9046, 0.5737, 0.6153], ["Nb", 0.4298, 0.2622, 0.7111], ["O", 0.0319, 0.426, 0.8549], ["Si", 0.278, 0.9017, 0.6669], ["O", 0.5201, 0.9896, 0.7596], ["O", 0.7096, 0.7769, 0.4715], ["O", 0.8778, 0.2565, 0.8422]]}, "structure_after_r2scan": {"lattice_angstrom": [[11.361, 0.0, 0.0], [0.0, 11.361, 0.0], [0.0, 0.0, 33.222]], "sites_fractional": [["Ge", 0.0146, 0.0067, 0.42], ["Ge", 0.2291, 0.201, 0.4311], ["Ge", 0.0441, 0.5188, 0.428], ["Ge", 0.2505, 0.7308, 0.4267], ["Ge", 0.5343, 0.9927, 0.4287], ["Ge", 0.7224, 0.2146, 0.4192], ["Ge", 0.5094, 0.5014, 0.4213], ["Ge", 0.8564, 0.7784, 0.4429], ["Ge", 0.1386, 0.3631, 0.3887], ["Ge", 0.3808, 0.1058, 0.3888], ["Ge", 0.1358, 0.868, 0.3838], ["Ge", 0.3914, 0.6374, 0.3817], ["Ge", 0.6227, 0.3665, 0.38], ["Ge", 0.8805, 0.1235, 0.3804], ["Ge", 0.6551, 0.8531, 0.3882], ["Ge", 0.8927, 0.6304, 0.3882], ["Ge", 0.0043, 0.2573, 0.342], ["Ge", 0.2541, 0.9983, 0.3416], ["Ge", 0.0038, 0.7512, 0.3411], ["Ge", 0.256, 0.5, 0.344], ["Ge", 0.4904, 0.2417, 0.3415], ["Ge", 0.7464, 0.9963, 0.3416], ["Ge", 0.5131, 0.7641, 0.3407], ["Ge", 0.7546, 0.5043, 0.3438], ["Ge", 0.125, 0.125, 0.2992], ["Ge", 0.375, 0.375, 0.2992], ["Ge", 0.125, 0.625, 0.2992], ["Ge", 0.375, 0.875, 0.2992], ["Ge", 0.625, 0.125, 0.2992], ["Ge", 0.875, 0.375, 0.2992], ["Ge", 0.625, 0.625, 0.2992], ["Ge", 0.875, 0.875, 0.2992], ["Ge", 0.0, 0.0, 0.2565], ["Ge", 0.25, 0.25, 0.2565], ["Ge", 0.0, 0.5, 0.2565], ["Ge", 0.25, 0.75, 0.2565], ["Ge", 0.5, 0.0, 0.2565], ["Ge", 0.75, 0.25, 0.2565], ["Ge", 0.5, 0.5, 0.2565], ["Ge", 0.75, 0.75, 0.2565], ["Ge", 0.125, 0.375, 0.2137], ["Ge", 0.375, 0.125, 0.2137], ["Ge", 0.125, 0.875, 0.2137], ["Ge", 0.375, 0.625, 0.2137], ["Ge", 0.625, 0.375, 0.2137], ["Ge", 0.875, 0.125, 0.2137], ["Ge", 0.625, 0.875, 0.2137], ["Ge", 0.875, 0.625, 0.2137], ["Ge", 0.0, 0.25, 0.171], ["Ge", 0.25, 0.0, 0.171], ["Ge", 0.0, 0.75, 0.171], ["Ge", 0.25, 0.5, 0.171], ["Ge", 0.5, 0.25, 0.171], ["Ge", 0.75, 0.0, 0.171], ["Ge", 0.5, 0.75, 0.171], ["Ge", 0.75, 0.5, 0.171], ["Ge", 0.125, 0.125, 0.1282], ["Ge", 0.375, 0.375, 0.1282], ["Ge", 0.125, 0.625, 0.1282], ["Ge", 0.375, 0.875, 0.1282], ["Ge", 0.625, 0.125, 0.1282], ["Ge", 0.875, 0.375, 0.1282], ["Ge", 0.625, 0.625, 0.1282], ["Ge", 0.875, 0.875, 0.1282], ["Ge", 0.008, 0.9969, 0.0856], ["Ge", 0.2446, 0.2531, 0.0828], ["Ge", 0.9978, 0.5024, 0.0842], ["Ge", 0.2535, 0.7502, 0.0837], ["Ge", 0.4908, 0.0061, 0.0852], ["Ge", 0.7481, 0.2497, 0.0878], ["Ge", 0.4994, 0.5006, 0.0854], ["Ge", 0.7411, 0.7537, 0.0865], ["Ge", 0.1233, 0.3815, 0.0382], ["Ge", 0.3603, 0.1204, 0.0375], ["Ge", 0.1276, 0.8729, 0.0396], ["Ge", 0.3792, 0.6246, 0.0403], ["Ge", 0.6096, 0.3586, 0.0456], ["Ge", 0.8786, 0.1236, 0.048], ["Ge", 0.6139, 0.8783, 0.0446], ["Ge", 0.8511, 0.6167, 0.0448], ["Ge", 0.9723, 0.2645, 0.0043], ["Ge", 0.2747, 0.9608, 0.99], ["Ge", 0.9755, 0.7511, 0.0095], ["Ge", 0.2618, 0.4992, 0.9951], ["Ge", 0.5132, 0.211, 0.9967], ["Ge", 0.7293, 0.0239, 0.0089], ["Ge", 0.4926, 0.7641, 0.9977], ["Ge", 0.7533, 0.4575, 0.004], ["O", 0.5464, 0.5481, 0.6432], ["O", 0.2797, 0.5337, 0.7766], ["O", 0.4874, 0.3551, 0.6767], ["O", 0.6009, 0.5119, 0.7622], ["O", 0.9591, 0.357, 0.6531], ["Nb", 0.2936, 0.4676, 0.5776], ["O", 0.8354, 0.7092, 0.7504], ["Si", 0.0998, 0.6782, 0.6679], ["O", 0.6648, 0.3452, 0.8317], ["O", 0.7896, 0.5514, 0.5087], ["Si", 0.8476, 0.1976, 0.7484], ["O", 0.9481, 0.7085, 0.4792], ["Si", 0.8637, 0.4609, 0.6497], ["O", 0.3231, 0.4425, 0.5209], ["O", 0.4932, 0.4565, 0.887], ["O", 0.9871, 0.619, 0.5465], ["O", 0.0735, 0.9772, 0.7529], ["Nb", 0.6291, 0.3853, 0.5965], ["O", 0.3848, 0.4127, 0.9796], ["O", 0.5314, 0.2682, 0.9451], ["O", 0.4916, 0.0574, 0.9648], ["O", 0.1331, 0.7607, 0.9181], ["O", 0.7403, 0.0019, 0.9549], ["O", 0.9065, 0.5906, 0.8336], ["Si", 0.8442, 0.9133, 0.9392], ["Si", 0.2288, 0.8534, 0.9009], ["Nb", 0.2442, 0.1256, 0.8921], ["Nb", 0.5412, 0.0746, 0.913], ["Si", 0.2332, 0.1168, 0.6749], ["Nb", 0.8149, 0.7106, 0.6923], ["O", 0.053, 0.8002, 0.8057], ["O", 0.6511, 0.1679, 0.884], ["O", 0.6458, 0.5747, 0.5759], ["O", 0.6254, 0.1154, 0.4433], ["O", 0.0941, 0.675, 0.6193], ["O", 0.2704, 0.2997, 0.5846], ["O", 0.2959, 0.2472, 0.4774], ["Si", 0.3785, 0.3611, 0.4858], ["Nb", 0.0512, 0.2423, 0.8234], ["O", 0.3355, 0.6359, 0.575], ["O", 0.3183, 0.8317, 0.6209], ["O", 0.0303, 0.6429, 0.9764], ["O", 0.0166, 0.5689, 0.9021], ["O", 0.4403, 0.3961, 0.802], ["O", 0.2018, 0.9858, 0.6619], ["O", 0.4432, 0.6055, 0.9396], ["O", 0.5779, 0.92, 0.8984], ["O", 0.0306, 0.1686, 0.9655], ["O", 0.386, 0.8888, 0.6971], ["O", 0.1971, 0.7674, 0.6848], ["Nb", 0.1794, 0.4514, 0.7339], ["Si", 0.008, 0.2702, 0.6869], ["O", 0.0536, 0.5737, 0.7647], ["Nb", 0.4323, 0.6288, 0.8836], ["Si", 0.9315, 0.587, 0.5031], ["Nb", 0.6717, 0.6951, 0.5182], ["O", 0.3657, 0.8377, 0.9796], ["O", 0.4076, 0.0894, 0.8806], ["O", 0.9904, 0.4804, 0.4775], ["O", 0.3252, 0.4819, 0.6371], ["Nb", 0.9592, 0.6743, 0.7885], ["O", 0.05, 0.353, 0.7236], ["Nb", 0.5109, 0.4434, 0.942], ["Si", 0.9446, 0.4968, 0.8692], ["O", 0.4778, 0.9412, 0.4761], ["Nb", 0.1505, 0.9435, 0.7956], ["O", 0.7552, 0.3048, 0.7557], ["O", 0.3029, 0.7881, 0.4727], ["O", 0.7668, 0.078, 0.7533], ["O", 0.7617, 0.3054, 0.4637], ["O", 0.2567, 0.2722, 0.8569], ["Si", 0.973, 0.1345, 0.9226], ["Si", 0.0304, 0.5788, 0.5899], ["O", 0.3017, 0.1235, 0.7186], ["O", 0.5194, 0.7541, 0.603], ["O", 0.9702, 0.74, 0.6799], ["O", 0.1279, 0.4791, 0.5823], ["O", 0.1607, 0.3521, 0.7912], ["O", 0.9429, 0.9946, 0.9171], ["Si", 0.4103, 0.8731, 0.745], ["O", 0.7803, 0.8173, 0.9099], ["Si", 0.4165, 0.8299, 0.4987], ["Nb", 0.6501, 0.0017, 0.7224], ["O", 0.6045, 0.7655, 0.9596], ["O", 0.1294, 0.5544, 0.6898], ["Si", 0.1008, 0.6297, 0.9348], ["O", 0.196, 0.9373, 0.8631], ["Nb", 0.6729, 0.4008, 0.4951], ["O", 0.1167, 0.1946, 0.6702], ["O", 0.9084, 0.9253, 0.4487], ["O", 0.3764, 0.8528, 0.5455], ["Si", 0.6096, 0.6515, 0.6155], ["Si", 0.6376, 0.7964, 0.9133], ["Nb", 0.7745, 0.2773, 0.8754], ["O", 0.2851, 0.5325, 0.8616], ["O", 0.5198, 0.332, 0.4966], ["O", 0.1608, 0.6132, 0.4425], ["O", 0.8708, 0.3706, 0.9843], ["O", 0.5644, 0.1046, 0.6903], ["O", 0.5884, 0.6968, 0.8831], ["O", 0.1126, 0.1043, 0.447], ["O", 0.8552, 0.2127, 0.92], ["O", 0.2938, 0.3498, 0.7178], ["Si", 0.3864, 0.7665, 0.5842], ["Si", 0.4344, 0.4898, 0.6672], ["O", 0.8412, 0.5445, 0.6895], ["O", 0.7124, 0.3568, 0.5494], ["O", 0.898, 0.8539, 0.9789], ["O", 0.2118, 0.5469, 0.9465], ["O", 0.4099, 0.5514, 0.7097], ["O", 0.2633, 0.1954, 0.9369], ["Nb", 0.4131, 0.2199, 0.595], ["O", 0.5862, 0.2334, 0.6095], ["O", 0.7227, 0.795, 0.5523], ["O", 0.0646, 0.1649, 0.8856], ["O", 0.6621, 0.4894, 0.96], ["O", 0.5099, 0.722, 0.5052], ["O", 0.3028, 0.9036, 0.7748], ["O", 0.6066, 0.5279, 0.4646], ["O", 0.4682, 0.3971, 0.5804], ["O", 0.5168, 0.235, 0.7547], ["O", 0.9645, 0.2072, 0.7762], ["O", 0.4544, 0.7411, 0.7524], ["Nb", 0.2912, 0.4083, 0.8267], ["O", 0.8245, 0.4367, 0.8857], ["O", 0.4607, 0.628, 0.822], ["O", 0.2385, 0.9662, 0.9342], ["O", 0.3847, 0.4317, 0.4434], ["O", 0.8978, 0.1915, 0.7027], ["O", 0.7155, 0.6993, 0.6451], ["O", 0.348, 0.1674, 0.6496], ["Nb", 0.445, 0.5843, 0.7695], ["Nb", 0.6112, 0.3576, 0.7813], ["O", 0.7218, 0.8712, 0.7007], ["O", 0.3438, 0.7725, 0.8904], ["O", 0.4157, 0.1152, 0.5588], ["O", 0.7392, 0.4041, 0.6388], ["O", 0.1448, 0.106, 0.8157], ["O", 0.6588, 0.1616, 0.006], ["O", 0.9123, 0.5415, 0.6138], ["Nb", 0.4356, 0.2224, 0.7061], ["O", 0.0279, 0.3943, 0.8507], ["Si", 0.2794, 0.867, 0.6651], ["O", 0.5273, 0.9531, 0.7557], ["O", 0.723, 0.7658, 0.4698], ["O", 0.879, 0.2144, 0.841]]}, "definitions": "The barrier for holes is the channel's valence edge less the insulator's, and that for electrons is the insulator's conduction edge less the channel's. By our own rule, the glass's valence edge passes over one filled level for every 20 anions, which in oxides usually puts it 0.2 to 0.7 eV under the highest, and with nitrogen can put it further. Its conduction edge passes over up to as many empty levels that are spread over fewer than ten atoms.", "run_times": ["r²SCAN and HSE06 on the channel's crystal in our DFT code (8 atoms): 44 s on 16 vCPUs (Intel Xeon).", "melt, quench and vibrations of the glass with PET-MAD, 6 runs (104 atoms): 958 to 1,610 s each on 4 vCPUs (AMD EPYC, Intel Xeon).", "r²SCAN relaxation of the glass in our DFT code, 6 runs (104 atoms): 196 to 941 s each on 16 vCPUs (AMD EPYC, Intel Xeon).", "levels of the glass in our DFT code, once with HSE06 and twice with dielectric-dependent PBE0, 6 runs (104 atoms): 243 to 630 s each on 16 vCPUs (AMD EPYC, Intel Xeon).", "melt and quench of the insulator on the channel with PET-MAD, 10 runs (234 atoms): 510 to 1,268 s each on 16 vCPUs (AMD EPYC, Intel Xeon).", "r²SCAN relaxation of the stack in our DFT code, 10 runs (234 atoms): 346 to 1,072 s each on 16 vCPUs (AMD EPYC, Intel Xeon)."]}